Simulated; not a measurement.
{"formula": "LuCoGa5", "space_group": "P4/mmm", "property": "Raman spectrum", "method": {"name": "harmonic modes at Γ, from force constants by perturbation theory in r²SCAN", "program": "The DFT code, with our own scripts for the modes and their symmetries", "known_error": "In our tests on 8 metals, half of 23 measured Raman lines were met within 2.1%, but three were 13 to 15% off."}, "notes": ["The lines' areas aren't calculated.", "The k-points can move a metal's low modes far: in our tests a denser mesh raised one by half in one metal, and made a large imaginary one real in another."], "caution": "Some of these results are doubtful; see the notes after them.", "structure": {"cell": {"a": 4.143, "c": 6.67}, "sites": [["Lu", "1a", 0, 0, 0], ["Co", "1b", 0, 0, 0.5], ["Ga", "1c", 0.5, 0.5, 0], ["Ga", "4i", 0, 0.5, 0.3085]], "relaxed_in": "r²SCAN", "starting_structure": "a calculated one from the Materials Project"}, "values": {"lines_allowed_by_symmetry": 4, "strongest_line_cm-1": null, "strongest_line_percent_of_area": null, "strongest_line_efficiency_1e-9_per_cm_per_sr": null, "total_efficiency_1e-9_per_cm_per_sr": null, "lines": [{"frequency_cm-1": 94, "symmetry": "Eg", "kinetic_energy_and_motion": "Ga 100%"}, {"frequency_cm-1": 190, "symmetry": "Eg", "kinetic_energy_and_motion": "Ga 100%"}, {"frequency_cm-1": 215, "symmetry": "B1g", "kinetic_energy_and_motion": "Ga 100%"}, {"frequency_cm-1": 234, "symmetry": "A1g", "kinetic_energy_and_motion": "Ga 100%"}], "optical_modes_by_where_symmetry_allows_them": {"Raman": "A1g + B1g + 2Eg", "infrared": "3A2u + 4Eu", "neither Raman nor infrared": "B2u"}}, "ground_state": {"method": "r²SCAN", "program": "dft", "energy_above_hull_meV_per_atom": 0, "magnetic_order": "none"}, "notes_on_the_results": {"notes": ["In r²SCAN the crystal has no gap, so any laser would be in resonance.", "A separate calculation of its harmonic spectrum, by frozen waves, found no imaginary mode at its own wavevectors."]}, "run_times": {"this_property": ["r²SCAN DFPT Γ-point phonons with their ground state (7 atoms, 720 k-points): 9.8 min on 16 vCPUs (Intel Xeon)."]}}